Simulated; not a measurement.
{"formula": "La5Au2Ge2", "space_group": "Cmce", "property": "plasma frequency and Fermi velocity", "method": {"name": "r²SCAN", "program": "The DFT code and BoltzTraP2 26.3.1", "known_error": "In our tests on 28 metals, its plasma frequencies missed the measured ones by 13% in the median and were mostly too high, most of all in the magnets Fe and FeSn, at 1.7 and 2.6 times the measured."}, "notes": ["BoltzTraP2 interpolated the bands from 1205 irreducible k-points. The sums over the Fermi surface are at 300 K, without spin–orbit coupling. The plasma frequency is Drude's, unscreened. All electrons are taken to have one mean free path λ, which isn't calculated. Correlations that make electrons heavier are left out."], "values": {"plasma_frequency_eV": 2.05, "rms_fermi_velocity_1e5_m_per_s": 2.42, "resistivity_times_mean_free_path_1e-16_ohm_m2": 30.7, "lowest_plasma_frequency_eV": 1.74, "highest_plasma_frequency_eV": 2.25, "resistivity_times_mean_free_path_along_best_axis_1e-16_ohm_m2": 26.9, "resistivity_times_mean_free_path_along_worst_axis_1e-16_ohm_m2": 41.5}, "structure": {"cell": {"a": 15.745, "b": 8.149, "c": 8.132}, "sites": [["La", "4a", 0, 0, 0], ["La", "16g", 0.1363, 0.1724, 0.3361], ["Au", "8d", 0.2026, 0, 0], ["Ge", "8f", 0, 0.1289, 0.6295]], "relaxed_in": "r²SCAN", "starting_structure": "a calculated one from the Alexandria database"}, "ground_state": {"method": "r²SCAN", "program": "dft", "energy_above_hull_meV_per_atom": 66, "magnetic_order": "none"}, "notes_on_the_results": {"notes": ["The plasma frequency is 2.25 eV along b, 2.13 along c and 1.74 along a, with a root mean square of 2.05. On their own k-mesh, these sums have 0.80 states per eV and atom at the Fermi level.", "The resistivity times λ is 26.9 × 10⁻¹⁶ Ω m² along b, 27.5 along c and 41.5 along a, with a harmonic mean of 30.7."]}, "run_times": {"this_property": ["r²SCAN single point with band energies, 9 runs (18 atoms, 90 k-points): from 36 s (bands at 32 k-points) to 3.5 min (bands at 1,205 k-points) on 16 vCPUs (Intel Xeon), summing to 16 min.", "BoltzTraP2, band interpolation and Boltzmann transport, 5 runs (18 atoms, 10 bands): from 2 s (32 irreducible k-points) to 7 s (1,205 irreducible k-points) on 4 vCPUs (AMD EPYC), summing to 16 s.", "Together these used 4.2 vCPU-hours."]}}